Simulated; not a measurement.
{"formula": "FeAlO3", "space_group": "Pna2_1", "property": "phonon spectrum", "method": {"name": "harmonic phonons by finite displacements in r²SCAN+U", "program": "The DFT code for the forces and phonopy 4.13 for the interpolation, with our own scripts for the force constants and sums", "known_error": "In our tests of r²SCAN on magnetic insulators, mostly with a U, the highest optical frequency at Γ, without any longitudinal shift, was typically 1% from the measured one and at worst 35% (17 crystals), and the entropy, which lacks the spins' part, up to 22% too low (4)."}, "notes": ["The force constants are from frozen waves at 8 distinct wavevectors, on a superlattice that is at least 9 Å across.", "The LO–TO splitting is from Born charges and ε∞ found by perturbation theory with PBEsol+U, on the crystal as relaxed in PBEsol+U, with a U of 3.5 eV on Fe, so the longitudinal modes and the highest frequency are less sure than the rest.", "The optical frequencies at Γ are without the shift of the longitudinal modes.", "On a superlattice under 10 Å across the displacements may be off by 5% or more, since it has few of the long waves on which they rest.", "The sums over the modes are given whether or not the crystal survives to each temperature, and leave out anharmonicity, thermal expansion and the spins' part.", "The forces are those of its calculated ferrimagnetic order at 0 K.", "An instability between the calculated wavevectors could be missed, as could a weak one to a uniform strain.", "The Debye temperature is that of a Debye spectrum with the same mean frequency, and can lie far from the usual one, which rests on the sound waves.", "The dispersion's lines are in the reciprocal axes of the conventional cell, and run from Γ up to the wave that doubles the primitive cell. A point with * is interpolated, which is least sure for the lowest branches, and can make a real mode imaginary. At ζ = 0 the longitudinal modes have their shift for that direction. On a superlattice under 10 Å across, a low mode with * can be off by half or more, as one was in our test of HfVGe. Only the lowest and the highest modes are listed, and … stands for the rest.", "Wavevectors q are in the reciprocal axes of the conventional cell.", "The remaining notes are on the crystal's structure and ground state.", "In our tests on oxides, the gap in r²SCAN with a U missed measured ones by 0.5 eV on average, and was about as often too wide as too narrow.", "r²SCAN+U can choose the wrong magnetic order, or give one to a crystal that really has none."], "structure": {"cell": {"a": 4.976, "b": 8.562, "c": 9.287}, "sites": [["Fe", "4a", 0.1662, 0.0317, 0], ["Fe", "4a", 0.1843, 0.3498, 0.2189], ["Al", "4a", 0.1674, 0.345, 0.7964], ["Al", "4a", 0.181, 0.663, 0.9941], ["O", "4a", -0.0007, 0.1751, 0.8555], ["O", "4a", 0.0008, 0.5103, 0.8701], ["O", "4a", 0.0134, 0.8208, 0.8823], ["O", "4a", 0.1466, 0.3334, 0.6041], ["O", "4a", 0.1639, 0.6687, 0.6272], ["O", "4a", 0.1648, 0.0062, 0.5995]], "relaxed_in": "r²SCAN+U (U = 2.5 eV on Fe)", "starting_structure": "a calculated one from the Materials Project"}, "values": {"has_imaginary_modes": false, "highest_frequency_cm-1": 847, "optical_frequencies_at_gamma_cm-1": [108, 127, 144, 146, 146, 156, 160, 166, 176, 179, 179, 192, 193, 195, 199, 216, 222, 227, 236, 237, 239, 243, 247, 249, 265, 269, 270, 273, 273, 277, 278, 281, 291, 293, 295, 304, 314, 325, 326, 332, 334, 335, 344, 351, 356, 357, 360, 368, 370, 373, 376, 387, 392, 397, 397, 405, 408, 411, 423, 425, 428, 430, 433, 435, 447, 452, 461, 464, 468, 473, 478, 482, 488, 489, 492, 495, 497, 499, 504, 512, 513, 528, 550, 554, 569, 569, 575, 578, 583, 591, 598, 612, 629, 641, 646, 647, 662, 676, 679, 688, 688, 694, 699, 706, 720, 733, 733, 735, 745, 750, 763, 767, 784, 790, 804, 814, 821], "highest_longitudinal_frequency_at_gamma_cm-1": 837, "frequencies_at_zone_boundary_cm-1": {"q = (0, 0, 1/2)": [71, 71, 78, 78, 139, 139, 147, 147, 156, 156, 171, 171, 175, 175, 186, 186, 201, 201, 218, 218, 226, 226, 236, 236, 243, 243, 250, 250, 261, 261, 272, 272, 286, 286, 292, 292, 313, 313, 315, 315, 325, 325, 331, 331, 343, 343, 348, 348, 360, 360, 365, 365, 381, 381, 389, 389, 400, 400, 405, 405, 412, 412, 434, 434, 435, 435, 448, 448, 459, 459, 468, 468, 476, 476, 478, 478, 492, 492, 497, 497, 503, 503, 521, 521, 532, 532, 571, 571, 582, 582, 592, 592, 606, 606, 621, 621, 646, 646, 660, 660, 682, 682, 690, 690, 692, 692, 722, 722, 731, 731, 753, 753, 755, 755, 782, 782, 809, 809, 829, 829], "q = (0, 1/2, 0)": [83, 83, 98, 98, 135, 135, 147, 147, 157, 157, 160, 160, 180, 180, 192, 192, 203, 203, 208, 208, 233, 233, 241, 241, 255, 255, 257, 257, 264, 264, 270, 270, 278, 278, 290, 290, 297, 297, 312, 312, 318, 318, 326, 326, 344, 344, 356, 356, 360, 360, 376, 376, 383, 383, 390, 390, 402, 402, 410, 410, 420, 420, 424, 424, 437, 437, 446, 446, 452, 452, 460, 460, 473, 473, 479, 479, 496, 496, 503, 503, 507, 507, 519, 519, 545, 545, 555, 555, 576, 576, 596, 596, 610, 610, 621, 621, 644, 644, 654, 654, 687, 687, 695, 695, 707, 707, 714, 714, 723, 723, 744, 744, 759, 759, 786, 786, 794, 794, 843, 843], "q = (0, 1/2, 1/2)": [94, 94, 108, 108, 120, 120, 127, 127, 170, 170, 180, 180, 188, 188, 190, 190, 195, 195, 215, 215, 229, 229, 236, 236, 252, 252, 255, 255, 260, 260, 272, 272, 279, 279, 283, 283, 296, 296, 310, 310, 324, 324, 332, 332, 342, 342, 354, 354, 358, 358, 371, 371, 380, 380, 391, 391, 406, 406, 410, 410, 420, 420, 423, 423, 437, 437, 444, 444, 451, 451, 465, 465, 475, 475, 479, 479, 496, 496, 500, 500, 505, 505, 513, 513, 546, 546, 552, 552, 577, 577, 600, 600, 607, 607, 640, 640, 644, 644, 663, 663, 677, 677, 688, 688, 692, 692, 721, 721, 725, 725, 748, 748, 760, 760, 782, 782, 791, 791, 847, 847], "q = (1/2, 0, 0)": [120, 120, 140, 140, 151, 151, 157, 157, 167, 167, 176, 176, 182, 182, 192, 192, 208, 208, 210, 210, 213, 213, 218, 218, 238, 238, 252, 252, 262, 262, 266, 266, 280, 280, 293, 293, 302, 302, 314, 314, 325, 325, 333, 333, 342, 342, 346, 346, 348, 348, 366, 366, 378, 378, 384, 384, 395, 395, 405, 405, 410, 410, 427, 427, 433, 433, 438, 438, 452, 452, 460, 460, 467, 467, 484, 484, 493, 493, 497, 497, 515, 515, 527, 527, 541, 541, 544, 544, 580, 580, 589, 589, 610, 610, 631, 631, 650, 650, 658, 658, 683, 683, 692, 692, 700, 700, 718, 718, 724, 724, 733, 733, 762, 762, 789, 789, 817, 817, 833, 833], "q = (1/2, 1/2, 1/2)": [131, 131, 137, 137, 149, 149, 159, 159, 169, 169, 182, 182, 184, 184, 187, 187, 204, 204, 209, 209, 224, 224, 225, 225, 229, 229, 255, 255, 273, 273, 275, 275, 283, 283, 293, 293, 306, 306, 313, 313, 317, 317, 324, 324, 334, 334, 344, 344, 362, 362, 368, 368, 369, 369, 384, 384, 395, 395, 404, 404, 413, 413, 421, 421, 431, 431, 441, 441, 448, 448, 454, 454, 471, 471, 478, 478, 494, 494, 506, 506, 521, 521, 526, 526, 537, 537, 546, 546, 580, 580, 592, 592, 605, 605, 625, 625, 652, 652, 653, 653, 694, 694, 698, 698, 700, 700, 712, 712, 721, 721, 723, 723, 780, 780, 786, 786, 820, 820, 826, 826], "q = (1/2, 1/2, 0)": [133, 133, 140, 140, 151, 151, 154, 154, 170, 170, 173, 173, 180, 180, 194, 194, 203, 203, 214, 214, 220, 220, 226, 226, 249, 249, 250, 250, 262, 262, 264, 264, 286, 286, 299, 299, 309, 309, 313, 313, 313, 313, 330, 330, 336, 336, 342, 342, 354, 354, 365, 365, 375, 375, 383, 383, 401, 401, 406, 406, 408, 408, 417, 417, 430, 430, 435, 435, 457, 457, 462, 462, 470, 470, 477, 477, 497, 497, 499, 499, 516, 516, 528, 528, 532, 532, 550, 550, 583, 583, 591, 591, 612, 612, 620, 620, 646, 646, 660, 660, 686, 686, 695, 695, 711, 711, 711, 711, 720, 720, 729, 729, 768, 768, 792, 792, 822, 822, 826, 826], "q = (1/2, 0, 1/2)": [136, 136, 136, 136, 150, 150, 150, 150, 170, 170, 170, 170, 186, 186, 186, 186, 210, 210, 210, 210, 217, 217, 217, 217, 239, 239, 239, 239, 268, 268, 268, 268, 290, 290, 290, 290, 310, 310, 310, 310, 326, 326, 326, 326, 338, 338, 338, 338, 365, 365, 365, 365, 380, 380, 380, 380, 403, 403, 403, 403, 420, 420, 420, 420, 435, 435, 435, 435, 450, 450, 450, 450, 474, 474, 474, 474, 498, 498, 498, 498, 524, 524, 524, 524, 540, 540, 540, 540, 585, 585, 585, 585, 620, 620, 620, 620, 651, 651, 651, 651, 691, 691, 691, 691, 707, 707, 707, 707, 730, 730, 730, 730, 776, 776, 776, 776, 826, 826, 826, 826]}, "dispersion_cm-1": {"(ζ, 0, 0)": {"ζ = 0": [0, 0, 0, 108, 127, 144, 146, 146, 156, 163, 175, 176, 179, 179, 192, 194, 195, 199, "…", 790, 804, 814, 821, 835], "ζ = 1/4*": [70, 80, 119, 141, 142, 143, 151, 156, 157, 168, 170, 172, 175, 180, 185, "…", 804, 809, 815, 816, 837], "ζ = 1/2": [120, 120, 140, 140, 151, 151, 157, 157, 167, 167, 176, 176, 182, 182, 192, 192, 208, 208, 210, 210, 213, 213, 218, 218, 238, 238, 252, 252, 262, 262, "…", 733, 733, 762, 762, 789, 789, 817, 817, 833, 833]}, "(0, ζ, 0)": {"ζ = 0": [0, 0, 0, 108, 127, 145, 146, 146, 156, 160, 166, 176, 179, 180, 192, 193, 195, 199, "…", 784, 790, 814, 821, 837], "ζ = 1/4*": [44, 48, 82, 113, 124, 136, 138, 148, 154, 161, 165, 170, 174, 187, 194, "…", 785, 790, 803, 835, 840], "ζ = 1/2": [83, 83, 98, 98, 135, 135, 147, 147, 157, 157, 160, 160, 180, 180, 192, 192, 203, 203, 208, 208, 233, 233, 241, 241, 255, 255, 257, 257, 264, 264, "…", 744, 744, 759, 759, 786, 786, 794, 794, 843, 843]}, "(0, 0, ζ)": {"ζ = 0": [0, 0, 0, 108, 127, 144, 146, 148, 156, 160, 166, 179, 179, 179, 193, 195, 197, "…", 784, 804, 814, 820, 821], "ζ = 1/4*": [37, 41, 74, 98, 109, 145, 148, 149, 156, 162, 167, 177, 181, 181, 192, "…", 784, 806, 813, 824, 826], "ζ = 1/2": [71, 71, 78, 78, 139, 139, 147, 147, 156, 156, 171, 171, 175, 175, 186, 186, 201, 201, 218, 218, 226, 226, 236, 236, 243, 243, 250, 250, 261, 261, "…", 753, 753, 755, 755, 782, 782, 809, 809, 829, 829]}}, "density_of_states": {"bin_width_cm-1": 50, "percent_of_modes": [0, 1, 4, 8, 8, 9, 9, 8, 10, 9, 6, 5, 5, 6, 6, 3, 3]}, "mean_frequency_cm-1": 430, "mean_frequency_by_element_cm-1": {"Fe": 258, "Al": 438, "O": 485}, "debye_temperature_of_the_mean_frequency_K": 825, "widest_gap_cm-1": 0, "zero_point_energy_meV_per_atom": 80.0, "vibrational_free_energy_meV_per_atom": {"50 K": 80, "100 K": 79, "200 K": 74, "298 K": 62, "600 K": -6, "1000 K": -151}, "vibrational_entropy_J_per_K_mol_atoms": {"50 K": 0.4, "100 K": 2.3, "200 K": 8.3, "298 K": 14.3, "600 K": 28.5, "1000 K": 40.5}, "isochoric_heat_capacity_J_per_K_mol_atoms": {"50 K": 1.1, "100 K": 5.0, "200 K": 12.7, "298 K": 17.4, "600 K": 22.5, "1000 K": 24.0}, "isochoric_specific_heat_at_298_K_J_per_g_K": 0.665, "mean_on_site_force_constant_N_per_m": {"Fe": 277, "Al": 362, "O": 254}, "rms_displacement_along_one_axis_at_298_K_Å": {"Fe": 0.064, "Al": 0.061, "O": 0.069}, "rms_displacement_along_one_axis_at_0_K_Å": {"Fe": 0.038, "Al": 0.043, "O": 0.052}, "rms_displacement_by_axis_at_298_K_Å": {"Fe": {"a": 0.063, "b": 0.064, "c": 0.064}, "Al": {"a": 0.059, "b": 0.06, "c": 0.062}, "O": {"a": 0.068, "b": 0.069, "c": 0.071}}}, "ground_state": {"method": "r²SCAN+U", "program": "dft", "energy_above_hull_meV_per_atom": 21, "magnetic_order": "ferrimagnetic"}, "notes_on_the_results": {"notes": ["The zone's boundary is listed only where a wave doubles the cell. The softest mode there has 49% of its kinetic energy on Fe, 33% on O and 18% on Al, and moves the atoms mostly along a.", "The spectrum has no gap wider than 6 cm⁻¹.", "The remaining notes are on the crystal's structure and ground state.", "Its opposed Fe moments are equal, as in an antiferromagnet, and it counts as ferrimagnetic only because no symmetry relates their sites."]}, "run_times": {"this_property": ["r²SCAN+U single point, 273 runs (spin-polarised): from 51 s (40 atoms, 64 k-points) to 7.5 min (80 atoms, 32 k-points) on 16 vCPUs (Intel Xeon), summing to 13 h.", "PBEsol+U single point (40 atoms, 24 k-points, spin-polarised): 43 s on 4 vCPUs (AMD EPYC).", "PBEsol+U single point (40 atoms, 108 k-points, spin-polarised): 44 s on 16 vCPUs (AMD EPYC).", "PBEsol+U relaxation (40 atoms, 24 k-points, spin-polarised, 5 steps): 24 s on 16 vCPUs (AMD EPYC).", "PBEsol+U single point with band energies, 2 runs (40 atoms, 108 k-points, spin-polarised): 50 s (bands at 11 k-points) and 87 s (bands at 56 k-points) on 16 vCPUs (AMD EPYC).", "PBEsol+U DFPT permittivity and Born charges with their ground state (40 atoms, 54 k-points, further k-points of its own for the field's response, spin-polarised): 3.6 min on 16 vCPUs (Intel Xeon).", "phonopy, phonon spectrum and thermal properties from given force constants (40 atoms): 11 s on 4 vCPUs (AMD EPYC).", "phonopy, phonon density of states from given force constants (40 atoms): 5 s on 4 vCPUs (AMD EPYC).", "phonopy, phonon dispersion from given force constants (40 atoms): 3 s on 4 vCPUs (AMD EPYC).", "Together these used 209 vCPU-hours."]}}